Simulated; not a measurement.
{"formula": "Sr6AsP2N", "space_group": "P2_1/c", "property": "orbital make-up of the electronic states", "method": {"name": "r²SCAN+rVV10, with Löwdin's projections of the states", "program": "our DFT code", "known_error": "In our tests on 61 crystals, our DFT code and VASP agreed within 0.05 eV on a centre and 1 point on a share nine times in ten, but another choice of orbitals often changes a share by 10 to 60% of itself, and typically moves a centre by 0.1 eV, or by 0.3 for an early metal's d and 0.7 for a metal's p."}, "notes": ["Our DFT code projects the states on free atoms' orbitals, made orthogonal by Löwdin's method, and our own script averages over energy, so counts and shares are approximate.", "A shell's centre is the mean energy of the middle 80% of its filled states, over all its element's atoms, and its marks are the means around their 10% and 90% points. Its count includes its share of the bonds, so a formally empty shell has one too.", "What a shell has below the lowest energy that is counted, as in the 2s bands of N, O and F, is left out, so its count can be short.", "Energies are from the valence-band top, and states are counted down to −12 eV, or −17 for As 4s. A shell may have gaps between its marks, so its centre is a mean and needn't be a level. Weight in a distant band can pull a mark far out, and the centre too.", "The shares of the highest filled and the lowest empty state are means over any states that are degenerate with them. Those within 0.3 eV can differ, since a flatter band nearby can outweigh that state.", "The empty d shell of Sr is projected on for the shares, and not for the counts.", "The d shell of Sr is wide enough to take in part of the neighbours' states, so its weight in the filled states can be too high.", "The remaining notes are on the crystal's structure and ground state.", "The gap in r²SCAN+rVV10 is typically 20 to 30% too narrow, by our tests."], "caution": "Some of these results are doubtful; see the notes after them.", "values": {"filled_shells": {"As 4s": {"electrons_per_atom": 1.8, "centre_eV": -8.91, "lower_mark_eV": -9.0, "upper_mark_eV": -8.4}, "As 4p": {"electrons_per_atom": 4.9, "centre_eV": -0.75, "lower_mark_eV": -1.9, "upper_mark_eV": -0.1}, "P 3p": {"electrons_per_atom": 4.9, "centre_eV": -1.07, "lower_mark_eV": -1.9, "upper_mark_eV": -0.4}, "N 2p": {"electrons_per_atom": 4.9, "centre_eV": -0.87, "lower_mark_eV": -1.7, "upper_mark_eV": -0.4}}, "shares_within_0.3_eV_of_the_valence_band_top_percent": {"As 4p": 41, "P 3p": 23, "Sr 4d": 21, "N 2p": 12, "the rest": 4}, "shares_within_0.3_eV_of_the_conduction_band_bottom_percent": {"Sr 4d": 31, "P 3p": 7, "As 4s": 4, "As 4p": 2, "N 2p": 1, "the rest": 55}, "shares_of_the_highest_filled_state_percent": {"As 4p": 45, "Sr 4d": 19, "P 3p": 19, "N 2p": 14, "the rest": 3}, "shares_of_the_lowest_empty_state_percent": {"Sr 4d": 23, "As 4s": 5, "P 3p": 4, "the rest": 68}}, "structure": {"cell": {"a": 7.272, "b": 7.76, "c": 12.716, "beta": 124.73}, "sites": [["Sr", "4e", 0.138, 0.0638, 0.269], ["Sr", "4e", 0.2705, 0.6736, 0.0619], ["Sr", "4e", 0.4021, 0.2073, 0.0714], ["As", "2a", 0, 0, 0], ["P", "4e", 0.2716, 0.0737, 0.7481], ["N", "2d", 0.5, 0, 0.5]], "relaxed_in": "r²SCAN+rVV10", "starting_structure": "a calculated one from the Alexandria database"}, "ground_state": {"method": "r²SCAN+rVV10", "program": "our DFT code", "energy_above_hull_meV_per_atom": 73, "magnetic_order": "none"}, "notes_on_the_results": {"notes": ["The rest of the states lies in shells that aren't named, such as most elements' outer s, or in no orbital, as between the atoms. At the conduction-band bottom it is so large that the named shells are a poor description. Most metals' empty p shells aren't projected on, so their neighbours' counts and shares take in part of that weight."]}, "run_times": {"this_property": ["Our DFT code, r²SCAN+rVV10 single point with density of states, 2 runs (20 atoms, 48 k-points, 336-point k-mesh for the density of states): 71 to 75 s each on 16 vCPUs (AMD EPYC).", "Of these, the runs added for the analysis of the shells (methods run: r²SCAN+rVV10) used 20 vCPU-minutes.", "Of these, the runs added for the analysis of the band edges (methods run: r²SCAN+rVV10) used 19 vCPU-minutes.", "A calculation may also rest on runs that weren't added for it."]}}